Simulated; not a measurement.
{"material": "amorphous Ga₂Sn₂O₇ on 4H-SiC", "family": "amorphous insulators on GaN and silicon carbide", "design": {"channel": "4H-SiC", "host": "Sn", "guest": "Ga", "share": 0.5, "nitrogen": 0}, "what": "one periodic stack of amorphous Ga₂Sn₂O₇ and 4H-SiC(0001), with two interfaces", "formula": "Ga20Sn20C120H24O82Si120", "method": "Quenched from the melt with the learned potential PET-MAD, and partly relaxed in r²SCAN with the channel's inner planes held. The barriers use this stack's line-up, HSE06 edges for the channel, and dielectric-dependent PBE0 edges for the vibrating glass. The channel is two mirrored halves, whose backs are capped with hydrogen and face each other across a gap.", "check_against_measurements": {"summary": "Barriers for holes were compared with 18 photoemission values from three groups, mostly of simple oxides on GaN. A change of insulator within one group's values was 0.63 eV off, against 1.03 eV for predicting no change, but among the metal oxides alone it was hardly better than predicting no change. Barriers for electrons failed the same check (1.6 eV off, no better than no change), and oxynitrides, the interface's own dipole and the other properties are unchecked.", "properties": {"barrier for holes": {"bar": "missed, with an error in a change of 0.63 eV, where 0.5 was allowed and predicting no change gives 1.03", "least_change_taken_as_resolved": "0.65 eV"}}, "failed": {"barrier for electrons": "an error in a change of 1.63 eV, against a bar of 0.50 and 1.60 for predicting no change"}}, "known_limit": "Against 12 measured cases on GaN and SiC, ten of this method's conduction edges were within about 0.8 eV, as often high as low. MgO's was about 3 eV too low, and that of an oxide of Al and Ti 1.5 eV too high. So a change in the barrier for electrons between insulators was no better than predicting none.", "caveats": ["By our own rule, a cell is partly crystallised if its cations' strongest Bragg peak is over half a perfect crystal's. Glassy ones have 0.15 to 0.4 of it, and some lie between.", "The hybrid's gaps of these glasses can miss those of real films by about 2 eV either way. Silica's is 9.9 eV against a measured 8.9 (Afanas'ev and Stesmans, 2000), and MgO's barriers on GaN are 2.3 eV for holes and 0.1 for electrons, against a measured 1.2 and 2.8 (Supardan and colleagues, 2019)."], "quench_ps": 13.8, "partly_crystallised": false, "strongest_bragg_peak_of_the_cations": 0.276, "barriers_ev": {"electrons": -1.298, "holes": 1.538}, "r2scan_gap_at_one_k_point_ev": 1.277, "largest_force_left_ev_angstrom": 0.226, "structure_from_learned_potential": {"lattice_angstrom": [[9.228, 5.328, 0.0], [-9.228, 5.328, 0.0], [0.0, 0.0, 45.57]], "sites_fractional": [["Si", 0.0003, 0.4996, 0.6023], ["Si", 0.1663, 0.8329, 0.6014], ["Si", 0.9992, 0.0002, 0.6015], ["Si", 0.1667, 0.3303, 0.6023], ["Si", 0.3354, 0.667, 0.6016], ["Si", 0.3341, 0.1683, 0.6007], ["Si", 0.4992, 0.4988, 0.6023], ["Si", 0.6662, 0.8307, 0.6009], ["Si", 0.4993, 0.0, 0.6], ["Si", 0.6692, 0.3344, 0.6004], ["Si", 0.8361, 0.6668, 0.6014], ["Si", 0.8364, 0.1689, 0.6022], ["C", 0.1679, 0.6664, 0.5881], ["C", 0.3325, 0.0004, 0.5873], ["C", 0.1664, 0.1651, 0.5874], ["C", 0.3332, 0.4992, 0.5883], ["C", 0.5007, 0.8333, 0.5874], ["C", 0.5014, 0.3346, 0.5874], ["C", 0.667, 0.6641, 0.5878], ["C", 0.8325, 1.0, 0.5878], ["C", 0.6681, 0.1663, 0.5875], ["C", 0.8354, 0.501, 0.5874], ["C", 0.0009, 0.8343, 0.5876], ["C", 0.0023, 0.3345, 0.5879], ["Si", 0.1668, 0.6663, 0.5465], ["Si", 0.3327, 0.0, 0.546], ["Si", 0.1664, 0.1663, 0.5462], ["Si", 0.3329, 0.4997, 0.5466], ["Si", 0.5001, 0.8332, 0.546], ["Si", 0.5004, 0.3341, 0.5461], ["Si", 0.6666, 0.6657, 0.5463], ["Si", 0.8331, 0.0003, 0.5464], ["Si", 0.6671, 0.1665, 0.5462], ["Si", 0.8339, 0.5004, 0.5462], ["Si", 0.0002, 0.8338, 0.5462], ["Si", 0.0006, 0.3338, 0.5465], ["C", 0.1667, 0.5, 0.5324], ["C", 0.3333, 0.8333, 0.5324], ["C", 0.1667, 1.0, 0.5324], ["C", 0.3333, 0.3333, 0.5324], ["C", 0.5, 0.6667, 0.5324], ["C", 0.5, 0.1667, 0.5324], ["C", 0.6667, 0.5, 0.5324], ["C", 0.8333, 0.8333, 0.5324], ["C", 0.6667, 1.0, 0.5324], ["C", 0.8333, 0.3333, 0.5324], ["C", 0.0, 0.6667, 0.5324], ["C", 0.0, 0.1667, 0.5324], ["Si", 0.1667, 0.5, 0.4909], ["Si", 0.3333, 0.8333, 0.4909], ["Si", 0.1667, 1.0, 0.4909], ["Si", 0.3333, 0.3333, 0.4909], ["Si", 0.5, 0.6667, 0.4909], ["Si", 0.5, 0.1667, 0.4909], ["Si", 0.6667, 0.5, 0.4909], ["Si", 0.8333, 0.8333, 0.4909], ["Si", 0.6667, 1.0, 0.4909], ["Si", 0.8333, 0.3333, 0.4909], ["Si", 0.0, 0.6667, 0.4909], ["Si", 0.0, 0.1667, 0.4909], ["C", 0.1667, 0.6667, 0.477], ["C", 0.3333, 0.0, 0.477], ["C", 0.1667, 0.1667, 0.477], ["C", 0.3333, 0.5, 0.477], ["C", 0.5, 0.8333, 0.477], ["C", 0.5, 0.3333, 0.477], ["C", 0.6667, 0.6667, 0.477], ["C", 0.8333, 0.0, 0.477], ["C", 0.6667, 0.1667, 0.477], ["C", 0.8333, 0.5, 0.477], ["C", 0.0, 0.8333, 0.477], ["C", 0.0, 0.3333, 0.477], ["Si", 0.1667, 0.6667, 0.4356], ["Si", 0.3333, 0.0, 0.4356], ["Si", 0.1667, 0.1667, 0.4356], ["Si", 0.3333, 0.5, 0.4356], ["Si", 0.5, 0.8333, 0.4356], ["Si", 0.5, 0.3333, 0.4356], ["Si", 0.6667, 0.6667, 0.4356], ["Si", 0.8333, 0.0, 0.4356], ["Si", 0.6667, 0.1667, 0.4356], ["Si", 0.8333, 0.5, 0.4356], ["Si", 0.0, 0.8333, 0.4356], ["Si", 0.0, 0.3333, 0.4356], ["C", 1.0, 0.5, 0.4219], ["C", 0.1667, 0.8333, 0.4219], ["C", 0.0, 0.0, 0.4219], ["C", 0.1667, 0.3333, 0.4219], ["C", 0.3333, 0.6667, 0.4219], ["C", 0.3333, 0.1667, 0.4219], ["C", 0.5, 0.5, 0.4219], ["C", 0.6667, 0.8333, 0.4219], ["C", 0.5, 1.0, 0.4219], ["C", 0.6667, 0.3333, 0.4219], ["C", 0.8333, 0.6667, 0.4219], ["C", 0.8333, 0.1667, 0.4219], ["Si", 1.0, 0.5, 0.3804], ["Si", 0.1667, 0.8333, 0.3804], ["Si", 0.0, 0.0, 0.3804], ["Si", 0.1667, 0.3333, 0.3804], ["Si", 0.3333, 0.6667, 0.3804], ["Si", 0.3333, 0.1667, 0.3804], ["Si", 0.5, 0.5, 0.3804], ["Si", 0.6667, 0.8333, 0.3804], ["Si", 0.5, 1.0, 0.3804], ["Si", 0.6667, 0.3333, 0.3804], ["Si", 0.8333, 0.6667, 0.3804], ["Si", 0.8333, 0.1667, 0.3804], ["C", 0.1667, 0.6667, 0.3665], ["C", 0.3333, 0.0, 0.3665], ["C", 0.1667, 0.1667, 0.3665], ["C", 0.3333, 0.5, 0.3665], ["C", 0.5, 0.8333, 0.3665], ["C", 0.5, 0.3333, 0.3665], ["C", 0.6667, 0.6667, 0.3665], ["C", 0.8333, 0.0, 0.3665], ["C", 0.6667, 0.1667, 0.3665], ["C", 0.8333, 0.5, 0.3665], ["C", 0.0, 0.8333, 0.3665], ["C", 0.0, 0.3333, 0.3665], ["H", 0.1667, 0.6667, 0.343], ["H", 0.3333, 0.0, 0.343], ["H", 0.1667, 0.1667, 0.343], ["H", 0.3333, 0.5, 0.343], ["H", 0.5, 0.8333, 0.343], ["H", 0.5, 0.3333, 0.343], ["H", 0.6667, 0.6667, 0.343], ["H", 0.8333, 0.0, 0.343], ["H", 0.6667, 0.1667, 0.343], ["H", 0.8333, 0.5, 0.343], ["H", 0.0, 0.8333, 0.343], ["H", 0.0, 0.3333, 0.343], ["Si", 0.0014, 0.5056, 0.9992], ["Si", 0.1652, 0.8356, 0.0014], ["Si", 0.0037, 0.0063, 0.9994], ["Si", 0.1619, 0.3363, 0.9992], ["Si", 0.3319, 0.6716, 0.0007], ["Si", 0.3333, 0.1716, 0.9997], ["Si", 0.4968, 0.5031, 0.001], ["Si", 0.6671, 0.8344, 0.9995], ["Si", 0.5044, 0.0067, 0.9995], ["Si", 0.6632, 0.3374, 0.9997], ["Si", 0.8311, 0.6729, 0.9989], ["Si", 0.8337, 0.1754, 0.9977], ["C", 0.166, 0.6696, 0.0145], ["C", 0.3353, 0.0035, 0.013], ["C", 0.1673, 0.1721, 0.0138], ["C", 0.3298, 0.5035, 0.0137], ["C", 0.5016, 0.8379, 0.0133], ["C", 0.4989, 0.3373, 0.0145], ["C", 0.6656, 0.6696, 0.014], ["C", 0.8331, 0.0055, 0.0119], ["C", 0.6675, 0.172, 0.0133], ["C", 0.8328, 0.5049, 0.0123], ["C", 0.9988, 0.8368, 0.0142], ["C", 0.9971, 0.3372, 0.0136], ["Si", 0.1663, 0.6666, 0.0555], ["Si", 0.3341, 0.0008, 0.0549], ["Si", 0.1668, 0.1676, 0.055], ["Si", 0.3323, 0.5003, 0.0551], ["Si", 0.5006, 0.8343, 0.0551], ["Si", 0.4997, 0.3339, 0.0553], ["Si", 0.6669, 0.6674, 0.0552], ["Si", 0.8335, 0.0014, 0.0543], ["Si", 0.6672, 0.1676, 0.0549], ["Si", 0.8332, 0.5009, 0.0545], ["Si", 0.9995, 0.8337, 0.0552], ["Si", 0.9992, 0.3336, 0.0548], ["C", 0.1667, 0.5, 0.0689], ["C", 0.3333, 0.8333, 0.0689], ["C", 0.1667, 1.0, 0.0689], ["C", 0.3333, 0.3333, 0.0689], ["C", 0.5, 0.6667, 0.0689], ["C", 0.5, 0.1667, 0.0689], ["C", 0.6667, 0.5, 0.0689], ["C", 0.8333, 0.8333, 0.0689], ["C", 0.6667, 1.0, 0.0689], ["C", 0.8333, 0.3333, 0.0689], ["C", 0.0, 0.6667, 0.0689], ["C", 0.0, 0.1667, 0.0689], ["Si", 0.1667, 0.5, 0.1105], ["Si", 0.3333, 0.8333, 0.1105], ["Si", 0.1667, 1.0, 0.1105], ["Si", 0.3333, 0.3333, 0.1105], ["Si", 0.5, 0.6667, 0.1105], ["Si", 0.5, 0.1667, 0.1105], ["Si", 0.6667, 0.5, 0.1105], ["Si", 0.8333, 0.8333, 0.1105], ["Si", 0.6667, 1.0, 0.1105], ["Si", 0.8333, 0.3333, 0.1105], ["Si", 0.0, 0.6667, 0.1105], ["Si", 0.0, 0.1667, 0.1105], ["C", 0.1667, 0.6667, 0.1243], ["C", 0.3333, 0.0, 0.1243], ["C", 0.1667, 0.1667, 0.1243], ["C", 0.3333, 0.5, 0.1243], ["C", 0.5, 0.8333, 0.1243], ["C", 0.5, 0.3333, 0.1243], ["C", 0.6667, 0.6667, 0.1243], ["C", 0.8333, 0.0, 0.1243], ["C", 0.6667, 0.1667, 0.1243], ["C", 0.8333, 0.5, 0.1243], ["C", 0.0, 0.8333, 0.1243], ["C", 0.0, 0.3333, 0.1243], ["Si", 0.1667, 0.6667, 0.1658], ["Si", 0.3333, 0.0, 0.1658], ["Si", 0.1667, 0.1667, 0.1658], ["Si", 0.3333, 0.5, 0.1658], ["Si", 0.5, 0.8333, 0.1658], ["Si", 0.5, 0.3333, 0.1658], ["Si", 0.6667, 0.6667, 0.1658], ["Si", 0.8333, 0.0, 0.1658], ["Si", 0.6667, 0.1667, 0.1658], ["Si", 0.8333, 0.5, 0.1658], ["Si", 0.0, 0.8333, 0.1658], ["Si", 0.0, 0.3333, 0.1658], ["C", 1.0, 0.5, 0.1795], ["C", 0.1667, 0.8333, 0.1795], ["C", 0.0, 0.0, 0.1795], ["C", 0.1667, 0.3333, 0.1795], ["C", 0.3333, 0.6667, 0.1795], ["C", 0.3333, 0.1667, 0.1795], ["C", 0.5, 0.5, 0.1795], ["C", 0.6667, 0.8333, 0.1795], ["C", 0.5, 1.0, 0.1795], ["C", 0.6667, 0.3333, 0.1795], ["C", 0.8333, 0.6667, 0.1795], ["C", 0.8333, 0.1667, 0.1795], ["Si", 1.0, 0.5, 0.221], ["Si", 0.1667, 0.8333, 0.221], ["Si", 0.0, 0.0, 0.221], ["Si", 0.1667, 0.3333, 0.221], ["Si", 0.3333, 0.6667, 0.221], ["Si", 0.3333, 0.1667, 0.221], ["Si", 0.5, 0.5, 0.221], ["Si", 0.6667, 0.8333, 0.221], ["Si", 0.5, 1.0, 0.221], ["Si", 0.6667, 0.3333, 0.221], ["Si", 0.8333, 0.6667, 0.221], ["Si", 0.8333, 0.1667, 0.221], ["C", 0.1667, 0.6667, 0.2348], ["C", 0.3333, 0.0, 0.2348], ["C", 0.1667, 0.1667, 0.2348], ["C", 0.3333, 0.5, 0.2348], ["C", 0.5, 0.8333, 0.2348], ["C", 0.5, 0.3333, 0.2348], ["C", 0.6667, 0.6667, 0.2348], ["C", 0.8333, 0.0, 0.2348], ["C", 0.6667, 0.1667, 0.2348], ["C", 0.8333, 0.5, 0.2348], ["C", 0.0, 0.8333, 0.2348], ["C", 0.0, 0.3333, 0.2348], ["H", 0.1667, 0.6667, 0.2583], ["H", 0.3333, 0.0, 0.2583], ["H", 0.1667, 0.1667, 0.2583], ["H", 0.3333, 0.5, 0.2583], ["H", 0.5, 0.8333, 0.2583], ["H", 0.5, 0.3333, 0.2583], ["H", 0.6667, 0.6667, 0.2583], ["H", 0.8333, 0.0, 0.2583], ["H", 0.6667, 0.1667, 0.2583], ["H", 0.8333, 0.5, 0.2583], ["H", 0.0, 0.8333, 0.2583], ["H", 0.0, 0.3333, 0.2583], ["O", 0.8522, 0.1822, 0.6377], ["O", 0.3657, 0.0145, 0.6864], ["O", 0.4504, 0.6056, 0.7931], ["Ga", 0.8576, 0.3331, 0.6662], ["O", 0.5225, 0.2598, 0.9095], ["O", 0.5849, 0.8497, 0.8448], ["Sn", 0.5159, 0.1834, 0.6613], ["Ga", 0.6113, 0.0186, 0.8227], ["O", 0.944, 0.0321, 0.7362], ["Sn", 0.3287, 0.8345, 0.6643], ["Sn", 0.6775, 0.0064, 0.7042], ["O", 0.8297, 0.6922, 0.963], ["Ga", 0.9942, 0.8498, 0.9448], ["Ga", 0.2596, 0.7754, 0.7496], ["O", 0.334, 0.6935, 0.9645], ["O", 0.988, 0.0369, 0.7891], ["O", 0.538, 0.124, 0.7984], ["Ga", 0.2843, 0.9957, 0.8515], ["Sn", 0.6371, 0.3248, 0.7821], ["Sn", 0.4968, 0.8795, 0.8813], ["O", 0.6552, 0.489, 0.8035], ["O", 0.9198, 0.8588, 0.8395], ["O", 0.3892, 0.4101, 0.8593], ["Ga", 0.3379, 0.0071, 0.7852], ["O", 0.1455, 0.7994, 0.8553], ["Ga", 0.5344, 0.7677, 0.7682], ["O", 0.153, 0.8261, 0.9656], ["O", 0.6639, 0.8536, 0.7358], ["O", 0.6627, 0.8122, 0.6367], ["O", 0.9954, 0.2451, 0.8931], ["O", 0.2297, 0.3246, 0.749], ["Sn", 0.1753, 0.6946, 0.9348], ["O", 0.1618, 0.1992, 0.6897], ["Ga", 0.3205, 0.3178, 0.665], ["O", 0.7942, 0.161, 0.836], ["O", 0.8495, 0.6803, 0.6374], ["O", 0.6575, 0.0816, 0.8983], ["O", 0.3363, 0.4826, 0.6869], ["O", 0.5213, 0.2956, 0.7478], ["O", 0.6, 0.5326, 0.9146], ["O", 0.0965, 0.4554, 0.736], ["O", 0.4856, 0.0003, 0.6362], ["O", 0.2363, 0.0581, 0.7549], ["O", 0.6461, 0.3309, 0.9639], ["O", 0.6708, 0.3283, 0.8554], ["Sn", 0.8327, 0.8206, 0.7211], ["Sn", 0.8091, 0.6416, 0.8275], ["Ga", 0.6879, 0.7213, 0.9291], ["O", 0.6746, 0.1698, 0.6826], ["O", 0.8381, 0.3546, 0.9142], ["O", 0.0815, 0.7311, 0.7403], ["Sn", 0.1856, 0.2655, 0.8768], ["O", 0.869, 0.8447, 0.9124], ["Ga", 0.2462, 0.4917, 0.767], ["O", 0.3413, 0.1745, 0.9644], ["O", 0.9899, 0.4995, 0.638], ["O", 0.6526, 0.9361, 0.789], ["O", 0.3582, 0.6741, 0.7478], ["O", 0.7594, 0.1425, 0.7381], ["O", 0.1494, 0.4905, 0.8006], ["O", 0.4849, 0.4931, 0.6387], ["Ga", 0.0635, 0.0387, 0.8247], ["Sn", 0.019, 0.3494, 0.9336], ["O", 0.1676, 0.3107, 0.6377], ["O", 0.4094, 0.9701, 0.7454], ["Sn", 0.4382, 0.3451, 0.9377], ["O", 0.0134, 0.0062, 0.9641], ["O", 0.6384, 0.6249, 0.8512], ["O", 0.494, 0.5078, 0.9656], ["O", 0.3533, 0.6818, 0.6378], ["Ga", 0.1142, 0.1297, 0.7582], ["O", 0.9617, 0.8194, 0.6878], ["Sn", 0.8221, 0.2823, 0.8723], ["O", 0.8486, 0.6057, 0.8692], ["Sn", 0.1465, 0.6478, 0.8272], ["O", 0.975, 0.6542, 0.8043], ["O", 0.1485, 0.3357, 0.964], ["O", 0.2645, 0.3053, 0.9158], ["Sn", 0.6033, 0.4433, 0.8766], ["O", 0.8319, 0.984, 0.6832], ["O", 0.5613, 0.7769, 0.911], ["Ga", 0.9301, 0.6376, 0.7637], ["O", 0.6526, 0.821, 0.9631], ["O", 0.4564, 0.001, 0.8521], ["O", 0.5285, 0.0117, 0.9626], ["O", 0.9214, 0.2396, 0.7809], ["O", 0.6751, 0.3305, 0.6361], ["Sn", 0.9841, 0.8171, 0.8795], ["O", 0.6838, 0.6969, 0.687], ["Ga", 0.9983, 0.1527, 0.6646], ["Sn", 0.4578, 0.6155, 0.8372], ["O", 0.3676, 0.8525, 0.9161], ["O", 0.8298, 0.4327, 0.7619], ["O", 0.833, 0.1981, 0.9611], ["O", 0.9846, 0.294, 0.6872], ["O", 0.9863, 0.4389, 0.8449], ["O", 0.844, 0.4703, 0.6882], ["O", 0.4987, 0.8344, 0.6855], ["Ga", 0.1624, 0.3664, 0.7087], ["O", 0.1727, 0.6877, 0.6873], ["O", 0.2767, 0.8096, 0.7935], ["O", 0.0951, 0.2235, 0.8359], ["O", 0.0187, 0.5163, 0.9632], ["O", 0.2483, 0.0562, 0.8158], ["Sn", 0.3888, 0.1319, 0.7235], ["O", 0.9844, 0.9976, 0.6375], ["O", 0.3475, 0.1823, 0.6368], ["O", 0.1511, 0.5309, 0.9121], ["O", 0.4543, 0.287, 0.6896], ["O", 0.8057, 0.7032, 0.7558], ["O", 0.0753, 0.7907, 0.9152], ["Ga", 0.8295, 0.829, 0.6588], ["Sn", 0.4996, 0.6554, 0.6677], ["Ga", 0.4982, 0.835, 0.944], ["O", 0.1652, 0.8255, 0.6374], ["Ga", 0.8252, 0.0446, 0.768], ["O", 0.1569, 0.0497, 0.8706], ["Sn", 0.6519, 0.1973, 0.9334], ["Ga", 0.9917, 0.3072, 0.8181], ["O", 0.3103, 0.6599, 0.853], ["Sn", 0.9862, 0.6536, 0.6712], ["Ga", 0.9098, 0.3305, 0.7459]]}, "structure_after_r2scan": {"lattice_angstrom": [[9.228, 5.328, 0.0], [-9.228, 5.328, 0.0], [0.0, 0.0, 45.57]], "sites_fractional": [["Si", 0.9999, 0.4977, 0.6022], ["Si", 0.1644, 0.8291, 0.6015], ["Si", 0.9981, 0.9979, 0.6015], ["Si", 0.1656, 0.328, 0.6023], ["Si", 0.3341, 0.6642, 0.6013], ["Si", 0.3333, 0.1662, 0.6007], ["Si", 0.4981, 0.4963, 0.6021], ["Si", 0.6649, 0.8281, 0.6011], ["Si", 0.4992, 0.9982, 0.5998], ["Si", 0.6685, 0.3324, 0.6007], ["Si", 0.8345, 0.6646, 0.6011], ["Si", 0.8355, 0.1671, 0.6022], ["C", 0.167, 0.6643, 0.5881], ["C", 0.331, 0.9974, 0.5877], ["C", 0.1656, 0.1631, 0.5876], ["C", 0.3323, 0.4972, 0.5883], ["C", 0.4998, 0.8312, 0.5876], ["C", 0.5009, 0.3326, 0.5876], ["C", 0.6659, 0.6623, 0.5878], ["C", 0.8313, 0.9979, 0.5881], ["C", 0.6674, 0.1648, 0.5876], ["C", 0.8346, 0.499, 0.5877], ["C", 0.0003, 0.8322, 0.5878], ["C", 0.0014, 0.3327, 0.5881], ["Si", 0.1666, 0.6658, 0.5464], ["Si", 0.3322, 0.9994, 0.546], ["Si", 0.1662, 0.1658, 0.5462], ["Si", 0.3327, 0.4993, 0.5465], ["Si", 0.5001, 0.833, 0.546], ["Si", 0.5003, 0.3337, 0.5461], ["Si", 0.6664, 0.6653, 0.5463], ["Si", 0.8328, 0.9998, 0.5464], ["Si", 0.6672, 0.1663, 0.5461], ["Si", 0.8335, 0.4998, 0.5462], ["Si", 0.0003, 0.8335, 0.5462], ["Si", 0.0005, 0.3335, 0.5465], ["C", 0.1667, 0.5, 0.5324], ["C", 0.3333, 0.8333, 0.5324], ["C", 0.1667, 1.0, 0.5324], ["C", 0.3333, 0.3333, 0.5324], ["C", 0.5, 0.6667, 0.5324], ["C", 0.5, 0.1667, 0.5324], ["C", 0.6667, 0.5, 0.5324], ["C", 0.8333, 0.8333, 0.5324], ["C", 0.6667, 1.0, 0.5324], ["C", 0.8333, 0.3333, 0.5324], ["C", 0.0, 0.6667, 0.5324], ["C", 0.0, 0.1667, 0.5324], ["Si", 0.1667, 0.5, 0.4909], ["Si", 0.3333, 0.8333, 0.4909], ["Si", 0.1667, 1.0, 0.4909], ["Si", 0.3333, 0.3333, 0.4909], ["Si", 0.5, 0.6667, 0.4909], ["Si", 0.5, 0.1667, 0.4909], ["Si", 0.6667, 0.5, 0.4909], ["Si", 0.8333, 0.8333, 0.4909], ["Si", 0.6667, 1.0, 0.4909], ["Si", 0.8333, 0.3333, 0.4909], ["Si", 0.0, 0.6667, 0.4909], ["Si", 0.0, 0.1667, 0.4909], ["C", 0.1667, 0.6667, 0.477], ["C", 0.3333, 0.0, 0.477], ["C", 0.1667, 0.1667, 0.477], ["C", 0.3333, 0.5, 0.477], ["C", 0.5, 0.8333, 0.477], ["C", 0.5, 0.3333, 0.477], ["C", 0.6667, 0.6667, 0.477], ["C", 0.8333, 0.0, 0.477], ["C", 0.6667, 0.1667, 0.477], ["C", 0.8333, 0.5, 0.477], ["C", 0.0, 0.8333, 0.477], ["C", 0.0, 0.3333, 0.477], ["Si", 0.1667, 0.6667, 0.4356], ["Si", 0.3333, 0.0, 0.4356], ["Si", 0.1667, 0.1667, 0.4356], ["Si", 0.3333, 0.5, 0.4356], ["Si", 0.5, 0.8333, 0.4356], ["Si", 0.5, 0.3333, 0.4356], ["Si", 0.6667, 0.6667, 0.4356], ["Si", 0.8333, 0.0, 0.4356], ["Si", 0.6667, 0.1667, 0.4356], ["Si", 0.8333, 0.5, 0.4356], ["Si", 0.0, 0.8333, 0.4356], ["Si", 0.0, 0.3333, 0.4356], ["C", 1.0, 0.5, 0.4219], ["C", 0.1667, 0.8333, 0.4219], ["C", 0.0, 0.0, 0.4219], ["C", 0.1667, 0.3333, 0.4219], ["C", 0.3333, 0.6667, 0.4219], ["C", 0.3333, 0.1667, 0.4219], ["C", 0.5, 0.5, 0.4219], ["C", 0.6667, 0.8333, 0.4219], ["C", 0.5, 1.0, 0.4219], ["C", 0.6667, 0.3333, 0.4219], ["C", 0.8333, 0.6667, 0.4219], ["C", 0.8333, 0.1667, 0.4219], ["Si", 1.0, 0.5, 0.3804], ["Si", 0.1667, 0.8333, 0.3804], ["Si", 0.0, 0.0, 0.3804], ["Si", 0.1667, 0.3333, 0.3804], ["Si", 0.3333, 0.6667, 0.3804], ["Si", 0.3333, 0.1667, 0.3804], ["Si", 0.5, 0.5, 0.3804], ["Si", 0.6667, 0.8333, 0.3804], ["Si", 0.5, 1.0, 0.3804], ["Si", 0.6667, 0.3333, 0.3804], ["Si", 0.8333, 0.6667, 0.3804], ["Si", 0.8333, 0.1667, 0.3804], ["C", 0.1667, 0.6667, 0.3665], ["C", 0.3333, 0.0, 0.3665], ["C", 0.1667, 0.1667, 0.3665], ["C", 0.3333, 0.5, 0.3665], ["C", 0.5, 0.8333, 0.3665], ["C", 0.5, 0.3333, 0.3665], ["C", 0.6667, 0.6667, 0.3665], ["C", 0.8333, 0.0, 0.3665], ["C", 0.6667, 0.1667, 0.3665], ["C", 0.8333, 0.5, 0.3665], ["C", 0.0, 0.8333, 0.3665], ["C", 0.0, 0.3333, 0.3665], ["H", 0.1667, 0.6667, 0.343], ["H", 0.3333, 0.0, 0.343], ["H", 0.1667, 0.1667, 0.343], ["H", 0.3333, 0.5, 0.343], ["H", 0.5, 0.8333, 0.343], ["H", 0.5, 0.3333, 0.343], ["H", 0.6667, 0.6667, 0.343], ["H", 0.8333, 0.0, 0.343], ["H", 0.6667, 0.1667, 0.343], ["H", 0.8333, 0.5, 0.343], ["H", 0.0, 0.8333, 0.343], ["H", 0.0, 0.3333, 0.343], ["Si", 0.0018, 0.5029, 0.9994], ["Si", 0.1652, 0.8329, 0.0016], ["Si", 0.0034, 0.0029, 0.9991], ["Si", 0.1625, 0.3334, 0.9993], ["Si", 0.3322, 0.6691, 0.0013], ["Si", 0.3334, 0.1685, 0.0001], ["Si", 0.4976, 0.501, 0.001], ["Si", 0.6676, 0.832, 0.0001], ["Si", 0.5045, 0.0039, 0.9998], ["Si", 0.6634, 0.3348, 0.9999], ["Si", 0.8305, 0.6695, 0.9992], ["Si", 0.8341, 0.1723, 0.9982], ["C", 0.1661, 0.6673, 0.0146], ["C", 0.3351, 0.0007, 0.0131], ["C", 0.167, 0.1691, 0.0136], ["C", 0.3306, 0.501, 0.0136], ["C", 0.5019, 0.8358, 0.0136], ["C", 0.4993, 0.3352, 0.0144], ["C", 0.6658, 0.6671, 0.0142], ["C", 0.8339, 0.0033, 0.0119], ["C", 0.6678, 0.1699, 0.0133], ["C", 0.8331, 0.5024, 0.0122], ["C", 0.9986, 0.8341, 0.014], ["C", 0.9979, 0.335, 0.0135], ["Si", 0.1662, 0.6662, 0.0556], ["Si", 0.3339, 0.0002, 0.055], ["Si", 0.1666, 0.1672, 0.0549], ["Si", 0.3323, 0.4996, 0.0551], ["Si", 0.5005, 0.834, 0.0552], ["Si", 0.4998, 0.3336, 0.0553], ["Si", 0.6668, 0.6667, 0.0553], ["Si", 0.8336, 0.001, 0.0544], ["Si", 0.6671, 0.1672, 0.0549], ["Si", 0.8333, 0.5005, 0.0545], ["Si", 0.9993, 0.8333, 0.0552], ["Si", 0.9993, 0.3333, 0.0549], ["C", 0.1667, 0.5, 0.0689], ["C", 0.3333, 0.8333, 0.0689], ["C", 0.1667, 1.0, 0.0689], ["C", 0.3333, 0.3333, 0.0689], ["C", 0.5, 0.6667, 0.0689], ["C", 0.5, 0.1667, 0.0689], ["C", 0.6667, 0.5, 0.0689], ["C", 0.8333, 0.8333, 0.0689], ["C", 0.6667, 1.0, 0.0689], ["C", 0.8333, 0.3333, 0.0689], ["C", 0.0, 0.6667, 0.0689], ["C", 0.0, 0.1667, 0.0689], ["Si", 0.1667, 0.5, 0.1105], ["Si", 0.3333, 0.8333, 0.1105], ["Si", 0.1667, 1.0, 0.1105], ["Si", 0.3333, 0.3333, 0.1105], ["Si", 0.5, 0.6667, 0.1105], ["Si", 0.5, 0.1667, 0.1105], ["Si", 0.6667, 0.5, 0.1105], ["Si", 0.8333, 0.8333, 0.1105], ["Si", 0.6667, 1.0, 0.1105], ["Si", 0.8333, 0.3333, 0.1105], ["Si", 0.0, 0.6667, 0.1105], ["Si", 0.0, 0.1667, 0.1105], ["C", 0.1667, 0.6667, 0.1243], ["C", 0.3333, 0.0, 0.1243], ["C", 0.1667, 0.1667, 0.1243], ["C", 0.3333, 0.5, 0.1243], ["C", 0.5, 0.8333, 0.1243], ["C", 0.5, 0.3333, 0.1243], ["C", 0.6667, 0.6667, 0.1243], ["C", 0.8333, 0.0, 0.1243], ["C", 0.6667, 0.1667, 0.1243], ["C", 0.8333, 0.5, 0.1243], ["C", 0.0, 0.8333, 0.1243], ["C", 0.0, 0.3333, 0.1243], ["Si", 0.1667, 0.6667, 0.1658], ["Si", 0.3333, 0.0, 0.1658], ["Si", 0.1667, 0.1667, 0.1658], ["Si", 0.3333, 0.5, 0.1658], ["Si", 0.5, 0.8333, 0.1658], ["Si", 0.5, 0.3333, 0.1658], ["Si", 0.6667, 0.6667, 0.1658], ["Si", 0.8333, 0.0, 0.1658], ["Si", 0.6667, 0.1667, 0.1658], ["Si", 0.8333, 0.5, 0.1658], ["Si", 0.0, 0.8333, 0.1658], ["Si", 0.0, 0.3333, 0.1658], ["C", 1.0, 0.5, 0.1795], ["C", 0.1667, 0.8333, 0.1795], ["C", 0.0, 0.0, 0.1795], ["C", 0.1667, 0.3333, 0.1795], ["C", 0.3333, 0.6667, 0.1795], ["C", 0.3333, 0.1667, 0.1795], ["C", 0.5, 0.5, 0.1795], ["C", 0.6667, 0.8333, 0.1795], ["C", 0.5, 1.0, 0.1795], ["C", 0.6667, 0.3333, 0.1795], ["C", 0.8333, 0.6667, 0.1795], ["C", 0.8333, 0.1667, 0.1795], ["Si", 1.0, 0.5, 0.221], ["Si", 0.1667, 0.8333, 0.221], ["Si", 0.0, 0.0, 0.221], ["Si", 0.1667, 0.3333, 0.221], ["Si", 0.3333, 0.6667, 0.221], ["Si", 0.3333, 0.1667, 0.221], ["Si", 0.5, 0.5, 0.221], ["Si", 0.6667, 0.8333, 0.221], ["Si", 0.5, 1.0, 0.221], ["Si", 0.6667, 0.3333, 0.221], ["Si", 0.8333, 0.6667, 0.221], ["Si", 0.8333, 0.1667, 0.221], ["C", 0.1667, 0.6667, 0.2348], ["C", 0.3333, 0.0, 0.2348], ["C", 0.1667, 0.1667, 0.2348], ["C", 0.3333, 0.5, 0.2348], ["C", 0.5, 0.8333, 0.2348], ["C", 0.5, 0.3333, 0.2348], ["C", 0.6667, 0.6667, 0.2348], ["C", 0.8333, 0.0, 0.2348], ["C", 0.6667, 0.1667, 0.2348], ["C", 0.8333, 0.5, 0.2348], ["C", 0.0, 0.8333, 0.2348], ["C", 0.0, 0.3333, 0.2348], ["H", 0.1667, 0.6667, 0.2583], ["H", 0.3333, 0.0, 0.2583], ["H", 0.1667, 0.1667, 0.2583], ["H", 0.3333, 0.5, 0.2583], ["H", 0.5, 0.8333, 0.2583], ["H", 0.5, 0.3333, 0.2583], ["H", 0.6667, 0.6667, 0.2583], ["H", 0.8333, 0.0, 0.2583], ["H", 0.6667, 0.1667, 0.2583], ["H", 0.8333, 0.5, 0.2583], ["H", 0.0, 0.8333, 0.2583], ["H", 0.0, 0.3333, 0.2583], ["O", 0.8509, 0.1804, 0.638], ["O", 0.3602, 0.0067, 0.6848], ["O", 0.4411, 0.588, 0.792], ["Ga", 0.8559, 0.326, 0.6669], ["O", 0.5241, 0.248, 0.9104], ["O", 0.5711, 0.8252, 0.8452], ["Sn", 0.5154, 0.1807, 0.6613], ["Ga", 0.5938, 0.9937, 0.8225], ["O", 0.9376, 0.0099, 0.7363], ["Sn", 0.3336, 0.8323, 0.6628], ["Sn", 0.6747, 0.9956, 0.7044], ["O", 0.8266, 0.6861, 0.9629], ["Ga", 0.9945, 0.8423, 0.9448], ["Ga", 0.2434, 0.7333, 0.7309], ["O", 0.3347, 0.6893, 0.965], ["O", 0.9808, 0.0143, 0.7891], ["O", 0.5198, 0.0895, 0.7962], ["Ga", 0.2755, 0.9598, 0.8482], ["Sn", 0.6277, 0.2931, 0.7823], ["Sn", 0.5031, 0.8705, 0.8827], ["O", 0.6492, 0.4605, 0.8032], ["O", 0.9109, 0.8294, 0.8395], ["O", 0.3852, 0.3814, 0.8587], ["Ga", 0.3041, 0.9399, 0.7813], ["O", 0.1391, 0.7687, 0.8568], ["Ga", 0.5186, 0.7548, 0.7678], ["O", 0.1513, 0.8201, 0.9657], ["O", 0.6565, 0.8369, 0.7355], ["O", 0.659, 0.8064, 0.6371], ["O", 0.9976, 0.2317, 0.8936], ["O", 0.2158, 0.3055, 0.7489], ["Sn", 0.1761, 0.6857, 0.9356], ["O", 0.1572, 0.1898, 0.6891], ["Ga", 0.3168, 0.3093, 0.6649], ["O", 0.7813, 0.1361, 0.836], ["O", 0.8469, 0.6765, 0.6374], ["O", 0.6602, 0.0707, 0.8992], ["O", 0.3335, 0.4746, 0.6873], ["O", 0.5313, 0.2745, 0.7456], ["O", 0.5954, 0.5201, 0.9139], ["O", 0.0925, 0.4476, 0.7359], ["O", 0.4873, 0.998, 0.6361], ["O", 0.2351, 0.0441, 0.754], ["O", 0.646, 0.3263, 0.9639], ["O", 0.6661, 0.3092, 0.8553], ["Sn", 0.8237, 0.7999, 0.7217], ["Sn", 0.8026, 0.6105, 0.8283], ["Ga", 0.6874, 0.7066, 0.9308], ["O", 0.6702, 0.1626, 0.6834], ["O", 0.8396, 0.3432, 0.9137], ["O", 0.1023, 0.738, 0.7507], ["Sn", 0.1818, 0.2401, 0.8766], ["O", 0.8662, 0.8286, 0.912], ["Ga", 0.2444, 0.4786, 0.7678], ["O", 0.3417, 0.1688, 0.9648], ["O", 0.9934, 0.4992, 0.6384], ["O", 0.6462, 0.9144, 0.7894], ["O", 0.3507, 0.6533, 0.7457], ["O", 0.7558, 0.1256, 0.7386], ["O", 0.1421, 0.4625, 0.8009], ["O", 0.4837, 0.4884, 0.6386], ["Ga", 0.0559, 0.0091, 0.8248], ["Sn", 0.0208, 0.3408, 0.9335], ["O", 0.1648, 0.307, 0.6379], ["O", 0.3907, 0.932, 0.741], ["Sn", 0.4395, 0.3369, 0.9382], ["O", 0.0109, 0.9982, 0.9638], ["O", 0.6306, 0.5996, 0.85], ["O", 0.497, 0.5038, 0.9652], ["O", 0.3478, 0.6754, 0.6381], ["Ga", 0.1079, 0.1081, 0.7583], ["O", 0.959, 0.8082, 0.6883], ["Sn", 0.8161, 0.2614, 0.8723], ["O", 0.8401, 0.5813, 0.8703], ["Sn", 0.1456, 0.6215, 0.8281], ["O", 0.9702, 0.6268, 0.8057], ["O", 0.1512, 0.3304, 0.9638], ["O", 0.2637, 0.2844, 0.9154], ["Sn", 0.5938, 0.4193, 0.877], ["O", 0.8292, 0.979, 0.6827], ["O", 0.5637, 0.7664, 0.912], ["Ga", 0.9278, 0.6145, 0.765], ["O", 0.6531, 0.8154, 0.9637], ["O", 0.4558, 0.9874, 0.8535], ["O", 0.5306, 0.0064, 0.9627], ["O", 0.9166, 0.2179, 0.7811], ["O", 0.6751, 0.3284, 0.6367], ["Sn", 0.9787, 0.7933, 0.8796], ["O", 0.6815, 0.6883, 0.6867], ["Ga", 0.9956, 0.1482, 0.6639], ["Sn", 0.4514, 0.5933, 0.8367], ["O", 0.369, 0.8421, 0.9164], ["O", 0.8254, 0.411, 0.7628], ["O", 0.8338, 0.1933, 0.9613], ["O", 0.9802, 0.2845, 0.6881], ["O", 0.9793, 0.4126, 0.8451], ["O", 0.8551, 0.471, 0.6889], ["O", 0.493, 0.8232, 0.686], ["Ga", 0.1588, 0.3517, 0.7096], ["O", 0.1802, 0.6987, 0.6907], ["O", 0.2997, 0.7891, 0.8022], ["O", 0.0865, 0.1951, 0.8361], ["O", 0.0193, 0.5105, 0.9632], ["O", 0.2266, 0.0069, 0.8126], ["Sn", 0.3863, 0.1137, 0.7233], ["O", 0.9839, 0.9928, 0.6376], ["O", 0.3462, 0.1781, 0.6369], ["O", 0.1542, 0.5227, 0.9128], ["O", 0.4494, 0.2774, 0.6899], ["O", 0.8048, 0.6798, 0.7552], ["O", 0.072, 0.7754, 0.9156], ["Ga", 0.8284, 0.8263, 0.659], ["Sn", 0.4971, 0.6459, 0.6675], ["Ga", 0.5, 0.8276, 0.9448], ["O", 0.161, 0.8136, 0.6383], ["Ga", 0.819, 0.0231, 0.7686], ["O", 0.152, 0.0242, 0.8683], ["Sn", 0.6565, 0.1907, 0.9346], ["Ga", 0.9849, 0.2805, 0.8186], ["O", 0.2956, 0.6134, 0.8543], ["Sn", 0.9847, 0.6499, 0.6689], ["Ga", 0.9081, 0.3128, 0.7468]]}, "definitions": "The barrier for holes is the channel's valence edge less the insulator's, and that for electrons is the insulator's conduction edge less the channel's. By our own rule, the glass's valence edge passes over one filled level for every 20 anions, which in oxides usually puts it 0.2 to 0.7 eV under the highest, and with nitrogen can put it further. Its conduction edge passes over up to as many empty levels that are spread over fewer than ten atoms.", "run_times": ["r²SCAN and HSE06 on the channel's crystal (8 atoms): 8 s on 16 vCPUs (Intel Xeon).", "melt, quench and vibrations of the glass with PET-MAD, 6 runs (121 atoms): 1,995 to 3,324 s each on 4 vCPUs (AMD EPYC).", "r²SCAN relaxation of the glass in the DFT code, 6 runs (121 atoms): 168 to 764 s each on 16 vCPUs (AMD EPYC, Intel Xeon).", "levels of the glass in the DFT code, once with HSE06 and twice with dielectric-dependent PBE0, 6 runs (121 atoms): 390 to 684 s each on 16 vCPUs (AMD EPYC, Intel Xeon).", "melt and quench of the insulator on the channel with PET-MAD, 10 runs (290 atoms): 951 to 1,818 s each on 16 vCPUs (AMD EPYC, Intel Xeon).", "r²SCAN relaxation of the stack in the DFT code, 10 runs (386 atoms): 301 to 1,641 s each on 16 vCPUs (AMD EPYC, Intel Xeon)."]}